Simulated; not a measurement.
{"series": "Loss of H from SiHₙ(NEt2)₄₋ₙ as a radical, in the gas", "what_changes": "the number of H ligands, n", "about": "These values are gathered from the members' own records, and the series may have further members that aren't given here. A pair of members is compared in the methods that have both. The methods disagree on it if two put it in opposite orders, each by more than any stated margin, and it's otherwise too close to tell if one is within that margin. Signs are counted likewise. A percentage is null where the mean size is within the margin. Agreement between methods doesn't show that they're right.", "quantities": [{"quantity": "the reaction's enthalpy at 298 K, in kJ/mol", "methods_and_checks": ["Single points, in Gaussian bases, on PBE0-D3(BJ) structures, with shared vibrational and spin–orbit terms. CCSD(T) is in a triple-zeta basis, with MP2's correction to quadruple zeta. A member may never have been made. The check that follows covers only the members that are marked as within it. On 36 measured main-group bond enthalpies (nearly all to H, halogens or alkyls, and none of them to Ga or In), ωB97M-V is off by a mean of 10 kJ/mol (3.1%), and passes the marks that were set beforehand."], "members": [{"member": "SiH2(NEt2)2", "note": "It's within the check.", "ωB97M-V": 392.5, "PBE0-D3(BJ)": 366.6, "r²SCAN-D4": 365.5, "ωB97M(2)": 389.8, "CCSD(T)": 388.2}, {"member": "SiH3(NEt2)", "note": "It's within the check.", "ωB97M-V": 373.9, "PBE0-D3(BJ)": 350.2, "r²SCAN-D4": 350.5, "ωB97M(2)": 373.4, "CCSD(T)": 372.1}, {"member": "SiH4", "note": "It's within the check.", "ωB97M-V": 386.8, "PBE0-D3(BJ)": 365.3, "r²SCAN-D4": 366.0, "ωB97M(2)": 386.2, "CCSD(T)": 383.6}], "agreement": {"margin": 4.0, "all methods": {"on_each_member's_sign": {"agree": 3, "disagree": 0}, "on_each_pair's_order": {"agree": 2, "disagree": 0, "too_close_to_tell": 1}}, "PBE0-D3(BJ) against ωB97M-V": {"on_each_member's_sign": {"agree": 3, "disagree": 0}, "on_each_pair's_order": {"agree": 2, "disagree": 0, "too_close_to_tell": 1}, "mean_difference": -23.7, "mean_absolute_difference_as_percent_of_the_mean_size": 6.2, "mean_absolute_difference_in_changes_between_members_as_percent_of_their_mean_size": 23.7}, "r²SCAN-D4 against ωB97M-V": {"on_each_member's_sign": {"agree": 3, "disagree": 0}, "on_each_pair's_order": {"agree": 2, "disagree": 0, "too_close_to_tell": 1}, "mean_difference": -23.7, "mean_absolute_difference_as_percent_of_the_mean_size": 6.2, "mean_absolute_difference_in_changes_between_members_as_percent_of_their_mean_size": 33.3}, "ωB97M(2) against ωB97M-V": {"on_each_member's_sign": {"agree": 3, "disagree": 0}, "on_each_pair's_order": {"agree": 2, "disagree": 0, "too_close_to_tell": 1}, "mean_difference": -1.27, "mean_absolute_difference_as_percent_of_the_mean_size": 0.3, "mean_absolute_difference_in_changes_between_members_as_percent_of_their_mean_size": 11.8}, "CCSD(T) against ωB97M-V": {"on_each_member's_sign": {"agree": 3, "disagree": 0}, "on_each_pair's_order": {"agree": 3, "disagree": 0}, "mean_difference": -3.1, "mean_absolute_difference_as_percent_of_the_mean_size": 0.8, "mean_absolute_difference_in_changes_between_members_as_percent_of_their_mean_size": 13.4}}}, {"quantity": "the length of the bond that breaks, in Å", "methods_and_checks": ["Relaxed in PBE0-D3(BJ), in the DFT code. On 33 measured gas-phase bond lengths, PBE0-D3(BJ) is off by a mean of 0.009 Å (0.5%), and passes the marks that were set beforehand."], "members": [{"member": "SiH2(NEt2)2", "PBE0-D3(BJ)": 1.491}, {"member": "SiH3(NEt2)", "PBE0-D3(BJ)": 1.497}, {"member": "SiH4", "PBE0-D3(BJ)": 1.484}]}]}